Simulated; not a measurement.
{"formula": "CuC2N3", "space_group": "Cmcm", "property": "relaxed structure and formation energy", "method": {"name": "r²SCAN+rVV10", "program": "dft", "known_error": "On crystals of molecules or chains in our tests, it missed measured formation enthalpies by 0.07 eV per atom and volumes by 3% on average."}, "notes": ["A learned potential took the relaxation's first steps, and DFT finished it. No distortion of lower symmetry was looked for, except any that an order of spins or orbitals brings, so the crystal may be unstable against one.", "The hull is built from a list of measured and predicted phases of these elements, in the same method. Most of those were relaxed by a learned potential and then loosely by DFT, which in a few left the potential's cell as it was.", "In our tests the cohesive energies of 22 transition metals missed by 0.4 eV per atom on average, and a compound carries its elements' errors in proportion.", "A label such as N1 counts that element's sites, in the structure's order.", "The formation energy is relative to fcc Cu, graphite and N₂ molecules.", "Our list of phases has no other structure of this formula, so none was compared.", "The gap in r²SCAN+rVV10 is typically 20 to 30% too narrow, by our tests."], "structure": {"cell": {"a": 3.37, "b": 5.791, "c": 15.611}, "sites": [["Cu", "4a", 0, 0, 0], ["C", "8f", 0, 0.1842, 0.1767], ["N", "4c", 0, 0.2846, 0.25], ["N", "8f", 0, 0.1196, 0.1059]], "relaxed_in": "r²SCAN+rVV10", "before_relaxation": {"source": "a calculated one from the Materials Cloud three-dimensional crystals database, as copied in the data set Massive Atomic Diversity", "space_group": "Cmcm", "cell": {"a": 3.52, "b": 5.871, "c": 15.803}, "sites": [["Cu", "4a", 0, 0, 0], ["C", "8f", 0, 0.1623, 0.1767], ["N", "4c", 0, 0.2558, 0.25], ["N", "8f", 0, 0.1017, 0.1059]]}}, "values": {"formation_energy_eV_per_atom": 0.322, "energy_above_hull_meV_per_atom": 346, "cohesive_energy_eV_per_atom": 5.33, "band_gap_eV": 2.29, "gap_is_direct": false, "least_direct_gap_eV": 2.4, "density_g_per_cm3": 2.83, "volume_Å3_per_atom": 12.69, "magnetic_order": "none", "dimensions_of_bonding": 1, "is_polar": false, "nearest_neighbours_Å": {"C–N": 1.17, "Cu–N": 1.79}, "neighbours": {"Cu": "2 N at 1.79 Å (180° apart)", "C": "2 N at 1.17 and 1.28 Å (172° apart)", "N1": "2 C at 1.28 Å (126° apart)", "N2": "1 C at 1.17 Å and 1 Cu at 1.79 Å (C–N–Cu 176°)"}, "shortest_distances_of_other_pairs_Å": {"Cu–Cu": 3.35}, "lowest_mixture_of_other_formulas": [{"formula": "N2", "space_group": "P4_2/mnm", "share_of_atoms": 0.5, "formation_energy_eV_per_atom": -0.047, "structure_is_from": "the Materials Project"}, {"formula": "C", "share_of_atoms": 0.333}, {"formula": "Cu", "share_of_atoms": 0.167}], "energy_above_that_mixture_meV_per_atom": 346}, "notes_on_the_results": {"notes": ["The strongest bonds, judged by their lengths, form chains, and the shortest contact between those is C–N at 3.08 Å.", "No moments survive from a start with parallel spins.", "The band gap is indirect, from the zone-boundary point k = (0, 1, 0) to the zone-boundary point k = (0.5, 0.5, 0). The least direct gap lies at the zone-boundary point k = (0.5, 0.5, 0). Here k is in the reciprocal axes of the conventional cell."]}, "run_times": {"relaxation_and_ground_state": ["r²SCAN+rVV10 single point (12 atoms, 60 k-points, spin-polarised): 42 s on 4 vCPUs (AMD EPYC).", "r²SCAN+rVV10 relaxation, 2 runs (12 atoms, 60 k-points): 16 s (2 steps) and 2.3 min (13 steps) on 4 vCPUs (AMD EPYC).", "r²SCAN+rVV10 relaxation (12 atoms, 288 k-points, 2 steps): 23 s on 16 vCPUs (Intel Xeon).", "r²SCAN+rVV10 single point with band energies (12 atoms, 60 k-points, bands at 106 k-points): 6 s on 16 vCPUs (AMD EPYC).", "r²SCAN+rVV10 single point with band energies (12 atoms, 60 k-points, bands at 12 k-points): 7 s on 4 vCPUs (AMD EPYC).", "Together these used 21 vCPU-minutes."]}}